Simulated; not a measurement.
{"formula": "BaSrPtAu", "space_group": "P3m1", "property": "electric field gradients and quadrupole couplings", "method": {"name": "r²SCAN", "program": "dft", "known_error": "These runs use's own PAW data, which differ from the ground state's."}, "notes": ["The gradients are for atoms at rest. Vzz is the tensor's principal value of largest size. A coupling is the size of eQVzz/h, for the isotope's tabulated quadrupole moment Q (Stone, IAEA, INDC(NDS)-0833, 2021).", "Spin–orbit coupling is left out, which can move the gradients at and beside Pt and Au. In our tests it moved some heavy elements' by next to nothing, and Bi's in Bi₂Se₃ by over half.", "We haven't compared a gradient at Pt with measurement, so the known error doesn't cover it."], "caution": "Some of these results are doubtful; see the notes after them.", "values": {"sites": {"Ba": {"Vzz_1e21_V_per_m2": 11.5, "asymmetry": 0.0, "isotope": "137Ba", "quadrupole_coupling_size_MHz": 65.5, "highest_NQR_line_MHz": 32.8}, "Sr": {"Vzz_1e21_V_per_m2": 6.81, "asymmetry": 0.0, "isotope": "87Sr", "quadrupole_coupling_size_MHz": 50.2, "highest_NQR_line_MHz": 8.37}, "Pt": {"Vzz_1e21_V_per_m2": -38.9, "asymmetry": 0.0}, "Au": {"Vzz_1e21_V_per_m2": -48.5, "asymmetry": 0.0, "Vzz_axis": "along c (towards a neighbouring Pt)", "isotope": "197Au", "quadrupole_coupling_size_MHz": 641, "highest_NQR_line_MHz": 320}}}, "structure": {"cell": {"a": 5.077, "c": 5.518}, "sites": [["Ba", "1a", 0, 0, 0], ["Sr", "1b", "1/3", "2/3", 0.4659], ["Pt", "1c", "2/3", "1/3", 0.2359], ["Au", "1c", "2/3", "1/3", 0.728]], "relaxed_in": "r²SCAN", "starting_structure": "a calculated one from the Alexandria database"}, "ground_state": {"method": "r²SCAN", "program": "dft", "energy_above_hull_meV_per_atom": 43, "magnetic_order": "none"}, "notes_on_the_results": {"notes": ["By Löwdin's projections in the DFT code, Au's d orbitals hold 9.66 electrons, and dxy + dx²−y² − (dxz + dyz)/2 − dz² is +0.05, with z along the axis of Vzz. These counts move charge from anions to cations, so they compare only between sites with like neighbours, and to about 0.03 electron. A positive imbalance makes Vzz more positive, but uneven p orbitals, which aren't counted, often outweigh it.", "The gradient at Pt is what is left of large parts that cancel.", "The gradient at Au is less sure than the known error says. Those of linear gold(I) were 11 to 38% too small, and those of square-planar gold(III) up to 1.9 mm/s off, most of all where the measured one is near zero.", "At Ba, Sr and Pt, a coarser mesh of k-points may change the gradient by up to a quarter, or by 0.04 × 10²¹ V/m² where it is small."]}, "run_times": {"this_property": ["r²SCAN single point with electric field gradients (4 atoms, 9,216 k-points): 2.4 min on 4 vCPUs (Intel Xeon).", "r²SCAN single point with electric field gradients on a coarser k-mesh as a check (4 atoms, 3,840 k-points): 1.8 min on 4 vCPUs (Intel Xeon).", "r²SCAN single point (4 atoms, 1,764 k-points): 45 s on 4 vCPUs (AMD EPYC).", "Together these used 20 vCPU-minutes."]}}